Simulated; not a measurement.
{"formula": "MoCl2", "space_group": "Cmce", "property": "band gap", "method": {"name": "HSE06, without phonons or spin–orbit coupling, but for the values that name the coupling", "program": "dft", "known_error": "We have no test on such crystals, and in our tests on other compounds of early transition metals HSE06 was usually wider than the measured gap, mostly an edge of absorption, by 0.4 to 1.0 eV."}, "notes": ["HSE06's band edges were sought on its k-mesh, at points where the ground state's bands lie at or near their edges, and where its own levels pointed to a narrower gap. So a place that symmetry doesn't fix is usually taken from those bands, and is only rough.", "Coordinates of k are in the reciprocal axes of the conventional cell.", "The remaining notes are on the crystal's structure and ground state.", "A U works against bonds between atoms of Mo or W, and favours moments in their place. There are such bonds in this crystal, whose energy above the hull may therefore be much too high, unless the competing phases have them too."], "caution": "The crystal's structure or ground state is in some doubt; see the notes after the results.", "values": {"band_gap_eV": 3.58, "gap_type": "indirect", "valence_top_at": "near k = (0, 0.33, 0.29)", "conduction_bottom_at": "near k = (0, 0.77, 0)", "least_direct_gap_eV": 3.61, "least_direct_gap_at": "near k = (0, 0.77, 0)", "band_gap_with_spin_orbit_eV": 3.57}, "structure": {"cell": {"a": 13.864, "b": 11.302, "c": 11.32}, "sites": [["Mo", "8d", 0.1329, 0, 0], ["Mo", "8f", 0, 0.0661, 0.1478], ["Mo", "8f", 0, 0.148, 0.9341], ["Cl", "8d", 0.3035, 0, 0], ["Cl", "8f", 0, 0.1463, 0.3534], ["Cl", "16g", 0.1264, 0.0795, 0.794], ["Cl", "16g", 0.1269, 0.2063, 0.0792]], "relaxed_in": "r²SCAN+U+rVV10 (U = 2.7 eV on Mo)", "starting_structure": "a measured one from the Crystallography Open Database"}, "ground_state": {"method": "r²SCAN+U+rVV10", "program": "dft", "energy_above_hull_meV_per_atom": 323, "band_gap_eV": 2.99, "magnetic_order": "none"}, "notes_on_the_results": {"notes": ["At their nearest, the two edges' k-points lie 0.29 Å⁻¹ apart.", "The gap with spin–orbit coupling is HSE06's, less the 0.01 eV that the coupling takes from the gap in r²SCAN on this structure.", "The remaining notes are on the crystal's structure and ground state.", "The lowest calculated mixture of competing phases rests on the fitted energy of Mo, with which that metal's compounds are usually off by 0.1 eV for each of its atoms, and seldom by over 0.3. Alloys and other metal-rich compounds of Mo are left out in r²SCAN+U+rVV10, and one of them might lower the mixture."]}, "run_times": {"this_property": ["HSE06 single point with band energies (36 atoms, 8 k-points, bands at 6 k-points): 50 s on 32 vCPUs (AMD EPYC).", "r²SCAN single point (36 atoms, 16 k-points): 13 s on 4 vCPUs (AMD EPYC).", "r²SCAN single point (36 atoms, 60 k-points): 12 s on 16 vCPUs (AMD EPYC).", "r²SCAN single point with band energies, 3 runs (36 atoms, 16 k-points): from 17 s (bands at 20 k-points) to 19 s (bands at 22 k-points) on 16 vCPUs (AMD EPYC), summing to 54 s.", "r²SCAN+SOC single point with band energies (36 atoms, 16 k-points, with a search for the band edges over many further k-points): 55 s on 16 vCPUs (Intel Xeon).", "Together these used 60 vCPU-minutes.", "Of these, the runs added for a hybrid functional (methods run: HSE06) used 27 vCPU-minutes.", "Of these, the runs added for a study of the band edges with spin–orbit coupling (methods run: r²SCAN, r²SCAN+SOC) used 33 vCPU-minutes.", "A calculation may also rest on runs that weren't added for it."]}}